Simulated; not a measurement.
{"formula": "Ta6C3N", "space_group": "R3", "property": "vacancy", "of": {"defect": "C vacancy", "site": ["C", "3a", 0, 0, 0.9098], "charge": 0}, "method": {"name": "r²SCAN supercell, relaxed in a fixed cell", "program": "dft", "known_error": "In 25 pure metals the vacancy's energy was 0.3 eV from the measured one on average and up to 1.1 eV off; no alloy or metallic compound was checked, and of magnetic compounds only two oxides, whose O vacancies were 0.3 and 0.9 eV too high."}, "notes": ["It is in a supercell of 70 atoms that repeats every 9.7 Å.", "In the compound the chemical potential of C is at most its element's, and wherever it is lower, the vacancy costs less by as much.", "An element's sites are numbered in the order in which the structure lists them.", "The values leave out spin–orbit coupling."], "values": {"formation_energy_with_its_atom_put_in_its_element_eV": 1.15, "the_same_with_no_atom_moved_eV": 1.35, "element_as": "graphite (space group P6_3/mmc)", "change_of_net_moment_muB": 0.0}, "structure": {"cell": {"a": 5.401, "c": 15.026}, "sites": [["Ta", "9b", 0, 0.3268, 0], ["Ta", "9b", 0.0081, 0.6688, 0.1668], ["C", "3a", 0, 0, 0.0898], ["C", "3a", 0, 0, 0.4104], ["C", "3a", 0, 0, 0.9098], ["N", "3a", 0, 0, 0.5913]], "relaxed_in": "r²SCAN", "starting_structure": "a calculated one from the Alexandria database"}, "ground_state": {"method": "r²SCAN", "program": "dft", "energy_above_hull_meV_per_atom": 74, "magnetic_order": "none"}, "notes_on_the_results": {"notes": ["Of the sites that DFT relaxed, the cheapest is C3.", "Relaxing moves the nearest atoms: 6 Ta by 0.01 Å inwards.", "A learned potential (PET-OMat) gave DFT its first guesses, and found no other low minimum by pushing the atoms around this vacancy. Also relaxed: C2, 0.16 eV higher (its largest move is N's 0.14 Å); C1, 0.28 eV higher (its largest move is C's 0.12 Å). Part of that comparison is only on the relaxation's coarser k-points."]}, "run_times": {"this_property": ["The learned potential PET-OMat, relaxations of a supercell with a vacancy (69 atoms, 3 defect positions): 56 s on 16 vCPUs (AMD EPYC).", "r²SCAN relaxation in a fixed cell, 4 runs (3×3×3 k-mesh): from 29 s (70 atoms, 5 steps) to 44 s (69 atoms, 6 steps) on 16 vCPUs (AMD EPYC), summing to 2.3 min.", "r²SCAN single point, 12 runs: from 10 s (10 atoms, 1,120 k-points) to 86 s (69 atoms, 160 k-points) on 16 vCPUs (AMD EPYC), summing to 8.2 min.", "r²SCAN single point (10 atoms, 189 k-points): 8 s on 4 vCPUs (AMD EPYC).", "Together these used 3.1 vCPU-hours.", "Its runs, timed or not, include those on the perfect crystal, but not any shared ones behind its element's energy."]}}